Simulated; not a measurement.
{"formula": "BaPtTeO6", "space_group": "P312", "property": "phonon spectrum", "method": {"name": "harmonic phonons by finite displacements in r²SCAN", "program": "The DFT code for the forces and phonopy 4.13 for the interpolation, with our own scripts for the force constants and sums", "known_error": "In our tests of r²SCAN on insulators without moments, the highest optical frequency at Γ, without any longitudinal shift, was typically 1.3% from the measured one (91 crystals) and the entropy at 298 K 1.2% (62), with nine in ten within about 6 and 4%, but one soft polar mode was 30% too low."}, "notes": ["The force constants are from frozen waves at 4 distinct wavevectors, on a superlattice that is at least 10 Å across.", "The LO–TO splitting is from Born charges and ε∞ found by perturbation theory with r²SCAN.", "The optical frequencies at Γ are without the shift of the longitudinal modes.", "The sums over the modes are given whether or not the crystal survives to each temperature, and leave out anharmonicity and thermal expansion.", "An instability between the calculated wavevectors could be missed, as could a weak one to a uniform strain.", "The Debye temperature is that of a Debye spectrum with the same mean frequency, and can lie far from the usual one, which rests on the sound waves.", "The dispersion's lines are in the reciprocal axes of the conventional cell, and run from Γ up to the wave that doubles the primitive cell. A point with * is interpolated, which is least sure for the lowest branches, and can make a real mode imaginary. At ζ = 0 the longitudinal modes have their shift for that direction.", "The values leave out spin–orbit coupling.", "The remaining notes are on the crystal's structure and ground state.", "In our tests on compounds of Rh, Ir, Pd, Pt or Au with oxygen or a halogen, the gap in r²SCAN was typically 30 to 50% narrower than HSE06's, which may itself be too wide.", "With spin–orbit coupling a gap in r²SCAN is usually too narrow, so it needn't be nearer the real one than the gap without."], "values": {"has_imaginary_modes": false, "highest_frequency_cm-1": 679, "optical_frequencies_at_gamma_cm-1": [90, 90, 116, 186, 218, 218, 247, 291, 291, 312, 318, 318, 495, 495, 548, 566, 566, 584, 584, 589, 609, 658, 658, 668], "highest_longitudinal_frequency_at_gamma_cm-1": 676, "frequencies_at_zone_boundary_cm-1": {"L": [49, 67, 82, 105, 106, 122, 180, 193, 226, 234, 251, 278, 292, 334, 355, 500, 519, 535, 581, 590, 592, 599, 605, 609, 648, 660, 669], "A": [50, 50, 77, 77, 84, 154, 186, 212, 212, 251, 290, 290, 306, 321, 321, 497, 497, 549, 575, 575, 584, 584, 589, 652, 652, 669, 676], "M": [59, 62, 93, 102, 105, 118, 182, 193, 227, 239, 253, 282, 284, 331, 355, 499, 517, 541, 580, 587, 592, 599, 605, 619, 649, 656, 673]}, "dispersion_cm-1": {"(ζ, 0, 0)": {"ζ = 0": [0, 0, 0, 90, 105, 116, 186, 218, 219, 247, 291, 292, 312, 318, 329, 495, 548, 552, 566, 584, 584, 589, 609, 619, 658, 668, 671], "ζ = 1/4*": [30, 52, 86, 88, 114, 118, 161, 217, 220, 249, 264, 289, 298, 326, 344, 498, 526, 547, 570, 584, 593, 596, 606, 621, 657, 658, 674], "ζ = 1/2": [59, 62, 93, 102, 105, 118, 182, 193, 227, 239, 253, 282, 284, 331, 355, 499, 517, 541, 580, 587, 592, 599, 605, 619, 649, 656, 673]}, "(ζ, ζ, 0)": {"ζ = 0": [0, 0, 0, 90, 105, 116, 186, 218, 219, 247, 291, 292, 312, 318, 329, 495, 548, 552, 566, 584, 584, 589, 609, 619, 658, 668, 671], "ζ = 1/3*": [70, 82, 99, 100, 111, 115, 180, 190, 197, 247, 256, 283, 302, 319, 360, 500, 511, 546, 568, 583, 590, 611, 612, 614, 646, 662, 667], "ζ = 1/2": [59, 62, 93, 102, 105, 118, 182, 193, 227, 239, 253, 282, 284, 331, 355, 499, 517, 541, 580, 587, 592, 599, 605, 619, 649, 656, 673]}, "(0, 0, ζ)": {"ζ = 0": [0, 0, 0, 90, 90, 159, 186, 218, 218, 250, 291, 291, 312, 318, 318, 495, 495, 548, 566, 566, 584, 584, 589, 658, 658, 668, 676], "ζ = 1/4*": [32, 32, 57, 84, 87, 157, 186, 214, 216, 250, 290, 291, 309, 320, 320, 496, 497, 548, 569, 571, 584, 584, 589, 655, 655, 668, 676], "ζ = 1/2": [50, 50, 77, 77, 84, 154, 186, 212, 212, 251, 290, 290, 306, 321, 321, 497, 497, 549, 575, 575, 584, 584, 589, 652, 652, 669, 676]}}, "density_of_states": {"bin_width_cm-1": 40, "percent_of_modes": [1, 8, 11, 4, 3, 7, 7, 7, 7, 0, 0, 0, 6, 5, 14, 7, 12]}, "mean_frequency_cm-1": 370, "mean_frequency_by_element_cm-1": {"Ba": 96, "Pt": 198, "Te": 253, "O": 464}, "debye_temperature_of_the_mean_frequency_K": 710, "widest_gap_cm-1": 133, "branch_groups": [{"branches": 9, "range_cm-1": [0, 227], "kinetic_energy_percent": {"Ba": 33, "O": 29, "Pt": 23, "Te": 16}}, {"branches": 6, "range_cm-1": [234, 362], "kinetic_energy_percent": {"O": 69, "Te": 20, "Pt": 11}}, {"branches": 3, "range_cm-1": [495, 552], "kinetic_energy_percent": {"O": 93}}, {"branches": 9, "range_cm-1": [566, 679], "kinetic_energy_percent": {"O": 94}}], "zero_point_energy_meV_per_atom": 68.8, "vibrational_free_energy_meV_per_atom": {"50 K": 69, "100 K": 66, "200 K": 56, "298 K": 39, "600 K": -50, "1000 K": -223}, "vibrational_entropy_J_per_K_mol_atoms": {"50 K": 2.1, "100 K": 6.1, "200 K": 13.8, "298 K": 20.4, "600 K": 35.1, "1000 K": 47.2}, "isochoric_heat_capacity_J_per_K_mol_atoms": {"50 K": 3.8, "100 K": 8.0, "200 K": 14.5, "298 K": 18.6, "600 K": 22.9, "1000 K": 24.2}, "isochoric_specific_heat_at_298_K_J_per_g_K": 0.301, "mean_on_site_force_constant_N_per_m": {"Ba": 88, "Pt": 698, "Te": 683, "O": 233}, "rms_displacement_along_one_axis_at_298_K_Å": {"Ba": 0.091, "Pt": 0.066, "Te": 0.067, "O": 0.092}, "rms_displacement_along_one_axis_at_0_K_Å": {"Ba": 0.038, "Pt": 0.027, "Te": 0.029, "O": 0.056}, "rms_displacement_by_axis_at_298_K_Å": {"Ba": {"c": 0.077, "perpendicular to c": 0.097}, "Pt": {"c": 0.079, "perpendicular to c": 0.059}, "Te": {"c": 0.079, "perpendicular to c": 0.06}, "O": {"c": 0.101, "perpendicular to c": 0.088}}}, "structure": {"cell": {"a": 5.255, "c": 5.831}, "sites": [["Ba", "1a", 0, 0, 0], ["Pt", "1d", "1/3", "2/3", 0.5], ["Te", "1f", "2/3", "1/3", 0.5], ["O", "6l", 0.3773, 0.01, 0.6865]], "relaxed_in": "r²SCAN", "starting_structure": "a calculated one, made by putting other elements into a structure from the Materials Project or the Crystallography Open Database and relaxing it with the learned potential PET-OMat"}, "ground_state": {"method": "r²SCAN", "program": "dft", "energy_above_hull_meV_per_atom": 0, "magnetic_order": "none"}, "notes_on_the_results": {"notes": ["The zone's boundary is listed only where a wave doubles the cell. The softest mode there has 40% of its kinetic energy on Ba, 25% on Pt, 18% on Te and 17% on O, and moves the atoms mostly perpendicular to c."]}, "run_times": {"this_property": ["r²SCAN single point, 13 runs (9 atoms, 192 k-points): 14 to 25 s each on 4 vCPUs (AMD EPYC), summing to 4.0 min.", "r²SCAN single point, 34 runs (18 atoms, 96 k-points): 10 to 21 s each on 16 vCPUs, summing to 7.4 min.", "r²SCAN DFPT permittivity and Born charges with their ground state (9 atoms, 5×5×5 k-mesh, further k-points of its own for the field's response): 14 s on 4 vCPUs (Intel Xeon 6975P-C).", "phonopy, phonon spectrum and thermal properties from given force constants (9 atoms): 3 s on 4 vCPUs (AMD EPYC).", "phonopy, phonon density of states from given force constants (9 atoms): 2 s on 4 vCPUs (AMD EPYC).", "phonopy, phonon dispersion from given force constants (9 atoms): 1 s on 4 vCPUs (AMD EPYC).", "Together these used 2.3 vCPU-hours."]}}